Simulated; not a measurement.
{"formula": "K3AlF6", "space_group": "Fm-3m", "property": "orbital make-up of the electronic states", "method": {"name": "r²SCAN, with Löwdin's projections of the states", "program": "our DFT code", "known_error": "In our tests on 61 crystals, our DFT code and VASP agreed within 0.05 eV on a centre and 1 point on a share nine times in ten, but another choice of orbitals often changes a share by 10 to 60% of itself, and typically moves a centre by 0.1 eV, or by 0.3 for an early metal's d and 0.7 for a metal's p."}, "notes": ["Our DFT code projects the states on free atoms' orbitals, made orthogonal by Löwdin's method, and our own script averages over energy, so counts and shares are approximate.", "A shell's centre is the mean energy of the middle 80% of its filled states, over all its element's atoms, and its marks are the means around their 10% and 90% points. Its count includes its share of the bonds, so a formally empty shell has one too.", "What a shell has below the lowest energy that is counted, as in the 2s bands of N, O and F, is left out, so its count can be short.", "Energies are from the valence-band top, and states are counted down to −12 eV, or −17 for K 3p. A shell may have gaps between its marks, so its centre is a mean and needn't be a level. Weight in a distant band can pull a mark far out, and the centre too.", "The shares of the highest filled and the lowest empty state are means over any states that are degenerate with them. Those within 0.3 eV can differ, since a flatter band nearby can outweigh that state.", "The remaining notes are on the crystal's structure and ground state.", "A real form can lie above another if it is made at high pressure or temperature. DFT can also misrank two forms, as r²SCAN puts rutile above anatase, and hcp Co above bcc.", "The gap of a halide in r²SCAN is typically 25 to 35% too narrow, by our tests."], "caution": "Some of these results are doubtful; see the notes after them.", "values": {"filled_shells": {"K 3p": {"electrons_per_atom": 6.0, "centre_eV": -9.81, "lower_mark_eV": -10.2, "upper_mark_eV": -9.0}, "Al 3p": {"electrons_per_atom": 0.5, "centre_eV": -2.51, "lower_mark_eV": -3.8, "upper_mark_eV": -1.9}, "F 2p": {"electrons_per_atom": 5.8, "centre_eV": -1.23, "lower_mark_eV": -2.8, "upper_mark_eV": -0.1}}, "shares_within_0.3_eV_of_the_valence_band_top_percent": {"F 2p": 99, "the rest": 1}, "shares_within_0.3_eV_of_the_conduction_band_bottom_percent": {"F 2p": 1, "the rest": 99}, "shares_of_the_highest_filled_state_percent": {"F 2p": 100}, "shares_of_the_lowest_empty_state_percent": {"the rest": 100}}, "structure": {"cell": {"a": 8.546}, "sites": [["K", "4a", 0, 0, 0], ["K", "8c", 0.25, 0.25, 0.25], ["Al", "4b", 0.5, 0.5, 0.5], ["F", "24e", 0.2885, 0, 0]], "relaxed_in": "r²SCAN", "starting_structure": "a calculated one from the Materials Project"}, "ground_state": {"method": "r²SCAN", "program": "our DFT code", "energy_above_hull_meV_per_atom": 18, "magnetic_order": "none"}, "notes_on_the_results": {"notes": ["The highest energy at which K 3p holds most of the states is −8.97 eV, and the next band begins 4.95 eV above that.", "The rest of the states lies in shells that aren't named, such as most elements' outer s, or in no orbital, as between the atoms. At the conduction-band bottom it is so large that the named shells are a poor description. Most metals' empty p shells aren't projected on, so their neighbours' counts and shares take in part of that weight.", "The remaining notes are on the crystal's structure and ground state.", "The crystal lies 18 meV per atom above another structure of this formula, one from the Materials Project in space group I4/m."]}, "run_times": {"this_property": ["Our DFT code, r²SCAN single point with density of states (10 atoms, 5×5×5 k-mesh, 11×11×11 k-mesh for the density of states): 5 s on 16 vCPUs (AMD EPYC)."]}}